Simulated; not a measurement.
{"formula": "BaMnPtO6", "space_group": "P312", "property": "lattice thermal conductivity", "of": {"temperature_K": 300}, "method": {"name": "the phonons' Boltzmann equation with three-phonon, four-phonon and isotope scattering but none by spins, and wave-like tunnelling between branches, on forces from r²SCAN", "program": "The DFT code, phono3py 4.13 and FourPhonon 1.3, with our own scripts for the force constants", "known_error": "In our test of r²SCAN near 300 K on 44 crystals that are bonded in three dimensions, it lay typically 13% above single crystals' measured values and 50% above polycrystals', and one in ten was off by a factor of 2. None of those was a metal or a magnet, or held hydrogen."}, "notes": ["The crystal is taken as perfectly ordered, and any mixing of its elements on one kind of site, as in a solid solution, would usually lower the conductivity, and greatly if their masses differ widely.", "The conductivity is a mean over directions, for the perfect lattice as it is at 0 K, whether or not that survives to this temperature.", "The force constants were fitted to the forces in 78 randomly displaced supercells, with Born charges found by perturbation theory with PBEsol+U, on the crystal as relaxed in that, with a U of 3.9 eV on Mn and 2.5 eV on Pt.", "The forces are those of the antiferromagnetic state that was calculated, at 0 K. Heat that the spins carry is left out, and so is their scattering of phonons. That scattering would lower the lattice's part, above all where the spins are disordered. In our test at 300 K, MnF₂, MnO and MnTe, and NiO and Fe₂O₃ with a U, came out at 0.7 to 1.4 times their measured conductivities, but Cr₂O₃ at 3.4 times.", "The strongest bonds set the cubic forces' share, which says little of a loosely held atom.", "The carriers' medians are weighted by the heat that each mode carries, and that of the free path needn't be the product of the other two. These medians follow whichever modes still carry the heat, so more scattering can raise them.", "The carriers' speed along a direction is only its part that way, and the figures that name no direction are of the mean.", "Branches are counted from the lowest at each wavevector.", "The phonons' mesh has 1,089 wavevectors, and a listed mode's share of the heat is that of all its equivalent wavevectors together. The modes nearest Γ also stand for the longer waves that the mesh misses, so their shares, and those of the lowest frequencies, depend on the mesh.", "Tunnelling between branches is in the conductivity, and is left out of the shares of the heat and of the medians.", "The heat capacity and the diffusivity too are the vibrations' alone.", "Wavevectors q are in the reciprocal axes of the conventional cell.", "The values leave out spin–orbit coupling.", "The remaining notes are on the crystal's structure and ground state.", "With spin–orbit coupling a gap in r²SCAN is usually too narrow, so it needn't be nearer the real one than the gap without.", "The magnetic orders were compared without spin–orbit coupling, which is strong on Pt, and can change which is lowest.", "r²SCAN can choose the wrong magnetic order, or give one to a crystal that really has none."], "caution": "Some of these results are doubtful; see the notes after them.", "values": {"conductivity_W_per_m_K": 6.0, "conductivity_by_axis_W_per_m_K": {"a": 7.5, "b": 7.5, "c": 3.2}, "isotopically_pure_conductivity_W_per_m_K": 6.1, "conductivity_in_100_nm_grains_W_per_m_K": 4.6, "conductivity_by_axis_within_one_100_nm_grain_W_per_m_K": {"a": 5.8, "b": 5.8, "c": 2.2}, "frequency_below_which_heat_is_carried_in_100_nm_grains_cm-1": {"50%": 70, "90%": 221}, "percent_of_heat_by_the_lowest_three_branches_in_100_nm_grains": 60, "lattice_thermal_diffusivity_mm2_per_s": 2.8, "isochoric_heat_capacity_MJ_per_m3_K": 2.19, "heat_carriers": {"median_free_path_nm": 21, "median_speed_km_per_s": 2.4, "median_lifetime_ps": 10, "percent_of_heat_capacity_that_carries_half_the_heat": 3.5}, "heat_carriers_along_the_best_direction": {"median_speed_km_per_s": 1.9, "median_lifetime_ps": 9.6, "percent_of_heat_capacity_that_carries_half_the_heat": 2.4}, "heat_carriers_along_the_worst_direction": {"median_speed_km_per_s": 1.5, "median_lifetime_ps": 15, "percent_of_heat_capacity_that_carries_half_the_heat": 0.77}, "frequency_below_which_heat_is_carried_cm-1": {"50%": 60, "90%": 183}, "percent_of_heat_by_frequency_cm-1": {"0 to 50": 34, "50 to 100": 39, "100 to 150": 12, "150 to 200": 7, "200 to 250": 1, "250 to 300": 4, "over 300": 3}, "percent_of_heat_by_branch": {"1": 22, "2": 23, "3": 22, "4": 4, "5": 2, "6": 11, "7 to 27": 15}, "modes_that_carry_the_most_heat": [{"branch": 3, "at": "q = (1/11, 0, 0)", "equivalent_wavevectors": 6, "frequency_cm-1": 38, "speed_km_per_s": 5.3, "lifetime_ps": 40, "percent_of_heat": 6.2}, {"branch": 3, "at": "q = (1/11, 0, 1/9)", "equivalent_wavevectors": 12, "frequency_cm-1": 45, "speed_km_per_s": 4.9, "lifetime_ps": 18, "percent_of_heat": 3.9}, {"branch": 2, "at": "q = (1/11, 0, 1/9)", "equivalent_wavevectors": 12, "frequency_cm-1": 25, "speed_km_per_s": 2.5, "lifetime_ps": 40, "percent_of_heat": 2.4}, {"branch": 3, "at": "q = (0, 0, 1/9)", "equivalent_wavevectors": 2, "frequency_cm-1": 27, "speed_km_per_s": 4.0, "lifetime_ps": 53, "percent_of_heat": 1.6}, {"branch": 1, "at": "q = (1/11, 0, 1/9)", "equivalent_wavevectors": 12, "frequency_cm-1": 22, "speed_km_per_s": 2.9, "lifetime_ps": 18, "percent_of_heat": 1.4}, {"branch": 3, "at": "q = (1/11, 1/11, 0)", "equivalent_wavevectors": 6, "frequency_cm-1": 62, "speed_km_per_s": 4.2, "lifetime_ps": 15, "percent_of_heat": 1.1}, {"branch": 2, "at": "q = (1/11, 1/11, 0)", "equivalent_wavevectors": 6, "frequency_cm-1": 32, "speed_km_per_s": 2.8, "lifetime_ps": 34, "percent_of_heat": 1.1}, {"branch": 3, "at": "q = (1/11, 0, 2/9)", "equivalent_wavevectors": 12, "frequency_cm-1": 59, "speed_km_per_s": 3.6, "lifetime_ps": 11, "percent_of_heat": 1.1}], "heat_capacity_weighted_anharmonic_linewidth_percent_of_frequency": 1.2, "cubic_forces_at_classical_thermal_displacements_percent_of_harmonic": 15, "four_phonon_percent_of_heat_carrying_phonons_scattering": 8, "tunnelling_percent_of_conductivity": 3}, "structure": {"cell": {"a": 5.119, "c": 5.71}, "sites": [["Ba", "1a", 0, 0, 0], ["Mn", "1d", "1/3", "2/3", 0.5], ["Pt", "1f", "2/3", "1/3", 0.5], ["O", "6l", 0.0113, 0.3929, 0.6867]], "relaxed_in": "r²SCAN", "starting_structure": "a calculated one from the Alexandria database"}, "ground_state": {"method": "r²SCAN", "program": "dft", "energy_above_hull_meV_per_atom": 79, "magnetic_order": "antiferromagnetic"}, "notes_on_the_results": {"notes": ["The conductivity would be 9% higher without four-phonon scattering, and 1% lower in the relaxation-time approximation.", "Our own correction for the longest sound waves, which phono3py's mesh samples poorly, gives 7% of the conductivity.", "The grains' walls are taken to scatter every phonon. The conductivity in grains includes 0.20 W/(m K) of tunnelling, which was calculated again with the walls' scattering added to the modes' widths. The values by axis within one grain include tunnelling.", "Tunnelling isn't calculated again for the mean values without four-phonon scattering and with one isotope of each element, but is held at 0.20 W/(m K).", "By the fitted force constants, the lowest optical mode at Γ is 87 cm⁻¹, moving the atoms mostly perpendicular to c, with 71% of its kinetic energy on Ba and 17% on Pt; and the lowest mode of the waves that double the cell, at L, is 38 cm⁻¹, moving the atoms mostly perpendicular to c, with 37% of its kinetic energy on Ba, 32% on Pt and 22% on O. Under 40 cm⁻¹ the fit can be off by tens of cm⁻¹, and can hide a weak instability. A mode can be low because its atoms are heavy, so these shares needn't show which atom is held most loosely.", "A separate calculation of its harmonic spectrum, by frozen waves, found no imaginary mode at its own wavevectors.", "The remaining notes are on the crystal's structure and ground state.", "Without a U, the gap in r²SCAN of a compound with moments on an open d shell can be several times too narrow."]}, "run_times": {"this_property": ["Drawing of randomly displaced supercells: 2 s on 4 vCPUs (AMD EPYC).", "r²SCAN single point, 82 runs (spin-polarised): from 17 s (54 atoms, 18 k-points) to 6.0 min (90 atoms, 20 k-points) on 16 vCPUs, summing to 2.1 h.", "PBEsol+U single point, 16 runs (18 atoms, spin-polarised): from 9 s (32 k-points, light settings) to 40 s (48 k-points) on 4 vCPUs (Intel Xeon), summing to 6.1 min.", "PBEsol+U single point (18 atoms, 256 k-points, spin-polarised): 16 s on 16 vCPUs (Intel Xeon).", "PBEsol+U search for the lowest filling of the orbitals, 2 runs (18 atoms, 12 k-points, spin-polarised, light settings): 9 to 10 s each on 4 vCPUs (Intel Xeon).", "PBEsol+U relaxation (18 atoms, 75 k-points, spin-polarised, 5 steps): 8 s on 16 vCPUs (AMD EPYC).", "PBEsol+U single point with band energies, 3 runs (18 atoms, 256 k-points, spin-polarised): from 10 s (bands at 34 k-points) to 19 s (bands at 21 k-points) on 16 vCPUs, summing to 43 s.", "PBEsol+U DFPT permittivity and Born charges with their ground state (18 atoms, 256 k-points, further k-points of its own for the field's response, spin-polarised): 37 s on 16 vCPUs (AMD EPYC).", "phono3py and FourPhonon, phonon Boltzmann transport with three-phonon scattering and randomly sampled four-phonon processes, after a fit of force constants to given forces (9 atoms, 1,089 three-phonon q-points): 4.8 min on 16 vCPUs (AMD EPYC).", "Together these used 36 vCPU-hours."]}}